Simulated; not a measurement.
{"formula": "La2Fe5B4", "space_group": "Fmmm", "property": "plasma frequency and Fermi velocity", "method": {"name": "r²SCAN", "program": "The DFT code and BoltzTraP2 26.3.1", "known_error": "In our tests on 28 metals, its plasma frequencies missed the measured ones by 13% in the median and were mostly too high, most of all in the magnets Fe and FeSn, at 1.7 and 2.6 times the measured."}, "notes": ["BoltzTraP2 interpolated the bands from 280 irreducible k-points. The sums over the Fermi surface are at 300 K, without spin–orbit coupling. The plasma frequency is Drude's, unscreened. All electrons are taken to have one mean free path λ, which isn't calculated. Correlations that make electrons heavier are left out.", "These are the figures of the magnetic order that is given, and can change much with that order.", "The remaining notes are on the crystal's structure and ground state.", "r²SCAN puts the magnetic metals Cr, Fe and Co too low in energy beside many of their compounds, so one that has been made can seem unstable, most of all where that element is among its competing phases.", "r²SCAN can give a metal moments that are too large, or that the real one lacks, and can choose the wrong order."], "caution": "The crystal's structure or ground state is in some doubt; see the notes after the results.", "values": {"plasma_frequency_eV": 2.48, "rms_fermi_velocity_1e5_m_per_s": 3.21, "resistivity_times_mean_free_path_1e-16_ohm_m2": 26.7, "lowest_plasma_frequency_eV": 1.88, "highest_plasma_frequency_eV": 3.09, "resistivity_times_mean_free_path_along_best_axis_1e-16_ohm_m2": 18.0, "resistivity_times_mean_free_path_along_worst_axis_1e-16_ohm_m2": 42.0, "spin_polarisation_of_current_percent": 6}, "structure": {"cell": {"a": 5.248, "b": 9.832, "c": 10.959}, "sites": [["La", "8i", 0, 0, 0.3498], ["Fe", "4a", 0, 0, 0], ["Fe", "8e", 0.25, 0.25, 0], ["Fe", "8f", 0.25, 0.25, 0.25], ["B", "16m", 0, 0.1664, 0.1319]], "relaxed_in": "r²SCAN", "starting_structure": "a calculated one from the Alexandria database"}, "ground_state": {"method": "r²SCAN", "program": "dft", "energy_above_hull_meV_per_atom": 104, "magnetic_order": "ferrimagnetic"}, "notes_on_the_results": {"notes": ["The plasma frequency is 3.09 eV along b, 2.32 along a and 1.88 along c, with a root mean square of 2.48.", "The resistivity times λ is 18.0 × 10⁻¹⁶ Ω m² along b, 30.4 along a and 42.0 along c, with a harmonic mean of 26.7.", "The mean plasma frequency is 1.81 eV for the majority spin and 1.70 eV for the minority spin, which add in squares. In these sums the two spins have 0.16 and 0.13 states per eV and atom, with root-mean-square velocities of 3.16 and 3.27 × 10⁵ m/s. With one relaxation time, the current's spin polarisation is 6%, in favour of the majority spin.", "The remaining notes are on the crystal's structure and ground state.", "Another structure of this formula, one built by analogy with a form of La₂Ni₅B₄, in space group C2/m, lies 6 meV per atom below the crystal."]}, "run_times": {"this_property": ["r²SCAN single point with band energies, 3 runs (11 atoms, 768 k-points, spin-polarised): from 26 s (bands at 99 k-points) to 40 s (bands at 320 k-points) on 16 vCPUs (AMD EPYC), summing to 1.8 min.", "BoltzTraP2, band interpolation and Boltzmann transport, 2 runs (11 atoms, 11 bands): 6 s (99 irreducible k-points) and 6 s (280 irreducible k-points) on 4 vCPUs (AMD EPYC).", "Together these used 29 vCPU-minutes."]}}